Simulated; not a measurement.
{"formula": "Ni3Co3Te2O16", "space_group": "Cm", "property": "relaxed structure and formation energy", "method": {"name": "r²SCAN+U (U = 2.4 eV on Ni and 2.3 eV on Co)", "program": "dft", "known_error": "On oxides and halides with a U in our tests, it missed measured formation enthalpies by 0.03 eV per atom and volumes by 1% on average. Its competing phases and elements may have used any of our builds. Put on one zero, their energies agreed within 0.13 meV per atom in nine of ten, but about one magnetic run in fifty ended in another state."}, "notes": ["A learned potential took the relaxation's first steps, and DFT finished it. No distortion of lower symmetry was looked for, except any that an order of spins or orbitals brings, so the crystal may be unstable against one.", "The values with spin–orbit coupling rest on a further run, with no atom moved and the spins started along c. All the others leave it out.", "The hull is built from a list of measured and predicted phases of these elements, in the same method. Most of those were relaxed by a learned potential and then loosely by DFT, which in a few left the potential's cell as it was.", "The energies of the metals with a U, and of O₂, F₂ and Cl₂, each have a shift that is fitted to measured formation enthalpies.", "The states at the Fermi level are averaged over about 0.1 eV.", "A label such as Ni1 counts that element's sites, in the structure's order.", "The formation energy is relative to Ni's fitted energy, Co's fitted energy, trigonal Te and O₂'s fitted energy.", "r²SCAN+U can choose the wrong magnetic order, or give one to a crystal that really has none."], "caution": "Some of these results are doubtful; see the notes after them.", "values": {"formation_energy_eV_per_atom": -0.97, "energy_above_hull_meV_per_atom": 133, "band_gap_eV": 0.0, "states_at_fermi_level_per_eV_per_atom": 0.22, "unenhanced_sommerfeld_coefficient_mJ_per_K2_per_mol_of_atoms": 0.52, "density_g_per_cm3": 5.82, "volume_Å3_per_atom": 10.27, "magnetic_order": "ferromagnetic", "kind_of_order_is_decided_in_this_method": true, "net_moment_μB_per_formula_unit": 1.0, "formation_energy_with_spin_orbit_eV_per_atom": -0.965, "band_gap_with_spin_orbit_eV": 0.0, "states_at_fermi_level_with_spin_orbit_per_eV_per_atom": 0.22, "dimensions_of_bonding": 3, "is_polar": true, "nearest_neighbours_Å": {"Ni–O": 1.84, "Co–O": 1.85, "Te–O": 1.89}, "neighbours": {"Ni1": "6 O at 1.86 to 1.92 Å [NiO₆ octahedron, angles 82 to 97°]", "Ni2": "6 O at 1.84 to 1.97 Å [NiO₆ octahedron, angles 82 to 97°]", "Co1 and Co2": "6 O at 1.85 to 1.94 Å [CoO₆ octahedron, angles 82 to 98°]", "Te1 and Te2": "6 O at 1.89 to 2.01 Å [TeO₆ octahedron, angles 78 to 99°]", "O1 and O6": "1 Te at 1.89 to 1.98 Å and 2 Ni at 1.95 to 1.96 Å", "O2 and O5": "2 Ni at 1.84 to 1.85 Å and 1 Co at 1.85 to 1.87 Å", "O3 and O8": "2 Co at 1.85 to 1.87 Å and 1 Ni at 1.86 to 1.87 Å", "O4 and O7": "1 Te at 1.91 to 1.98 Å and 2 Co at 1.91 to 1.93 Å", "O9, O10, O11 and O12": "1 Te at 1.90 to 2.01 Å, 1 Ni at 1.90 to 1.97 Å and 1 Co at 1.88 to 1.94 Å"}, "shortest_distances_of_other_pairs_Å": {"Ni–Co": 2.78, "Co–Co": 2.78, "Ni–Ni": 2.8}, "lowest_mixture_of_other_formulas": [{"formula": "NiTeO4", "space_group": "P2_1/c", "share_of_atoms": 0.375, "formation_energy_eV_per_atom": -1.219, "structure_is_from": "the Materials Project"}, {"formula": "Co3O4", "space_group": "Fd-3m", "share_of_atoms": 0.292, "formation_energy_eV_per_atom": -1.309, "structure_is_from": "the Materials Project"}, {"formula": "Ni3TeO6", "space_group": "R3", "share_of_atoms": 0.208, "formation_energy_eV_per_atom": -1.263, "structure_is_from": "the Materials Project"}, {"formula": "O2", "share_of_atoms": 0.125}], "energy_above_that_mixture_meV_per_atom": 133}, "structure": {"cell": {"a": 9.75, "b": 5.632, "c": 8.977, "beta": 90.35}, "sites": [["Ni", "2a", 0, 0, 0], ["Ni", "4b", 0.0864, 0.2515, 0.5005], ["Co", "2a", 0.3395, 0, 0.5021], ["Co", "4b", 0.2531, 0.2532, 0.0008], ["Te", "2a", 0.5002, 0, 0.7776], ["Te", "2a", 0.8349, 0, 0.2758], ["O", "2a", 0.0044, 0, 0.3797], ["O", "2a", 0.1693, 0, 0.5976], ["O", "2a", 0.1695, 0, 0.0986], ["O", "2a", 0.3311, 0, 0.8833], ["O", "2a", 0.5047, 0, 0.401], ["O", "2a", 0.6544, 0, 0.6351], ["O", "2a", 0.6855, 0, 0.1256], ["O", "2a", 0.8342, 0, 0.8975], ["O", "4b", 0.0863, 0.244, 0.8834], ["O", "4b", 0.2537, 0.2437, 0.381], ["O", "4b", 0.4111, 0.2746, 0.1236], ["O", "4b", 0.4239, 0.2245, 0.6283]], "relaxed_in": "r²SCAN+U (U = 2.4 eV on Ni and 2.3 eV on Co)", "before_relaxation": {"source": "a calculated one from the Alexandria database", "space_group": "Cm", "cell": {"a": 10.174, "b": 5.72, "c": 9.131, "beta": 93.07}, "sites": [["Ni", "2a", 0, 0, 0], ["Ni", "4b", 0.0824, 0.2518, 0.5014], ["Co", "2a", 0.336, 0, 0.5085], ["Co", "4b", 0.2567, 0.2538, 0.0045], ["Te", "2a", 0.5004, 0, 0.7812], ["Te", "2a", 0.8347, 0, 0.2816], ["O", "2a", 0.0078, 0, 0.38], ["O", "2a", 0.1757, 0, 0.5928], ["O", "2a", 0.1821, 0, 0.0915], ["O", "2a", 0.3356, 0, 0.8917], ["O", "2a", 0.4895, 0, 0.4084], ["O", "2a", 0.6434, 0, 0.6323], ["O", "2a", 0.686, 0, 0.1217], ["O", "2a", 0.8176, 0, 0.8992], ["O", "4b", 0.0888, 0.2455, 0.8807], ["O", "4b", 0.2536, 0.2509, 0.3859], ["O", "4b", 0.3999, 0.2677, 0.1355], ["O", "4b", 0.4134, 0.2212, 0.6362]]}}, "notes_on_the_results": {"notes": ["Through its 6 O, Ni1 shares edges with 4 Co and 1 Te, and corners with 2 Te. Through its 6 O, Ni2 shares edges with 2 Ni, 2 Co and 1 Te, and corners with 2 Te. Through its 6 O, Co1 shares edges with 4 Ni and 1 Te, and corners with 2 Te. Through its 6 O, Co2 shares edges with 2 Ni, 2 Co and 1 Te, and corners with 2 Te. Through its 6 O, Te1 shares edges with 2 Ni and 1 Co, and corners with 2 Ni and 4 Co. Through its 6 O, Te2 shares edges with 1 Ni and 2 Co, and corners with 4 Ni and 2 Co.", "No other structure of this formula was found to lie lower.", "Occupations of the d shells' natural orbitals, out of 1 for each spin, with U = 2.3 eV on Co and 2.4 eV on Ni: Ni1, majority 1.00 × 2, 0.99, 0.72, 0.68 and minority 1.00 × 2, 0.99, 0.41, 0.35; Ni2, majority 1.00 × 2, 0.99, 0.89, 0.64 and minority 1.00, 0.99 × 2, 0.37, 0.27; Co1, majority 0.99 × 3, 0.36, 0.33 and minority 0.99, 0.97, 0.92, 0.37, 0.33; Co2, majority 0.99 × 3, 0.37, 0.32 and minority 0.99 × 2, 0.90, 0.38, 0.32.", "The electrons with a U may settle in several states, and this is the lowest that a search found in this cell.", "The crystal comes out as a metal with its U, which suits insulators: a U favours moments, and an order of charges or orbitals that would open a gap can be missed."]}, "run_times": {"relaxation_and_ground_state": ["The learned potential PET-OMat, first guess at the structure, which DFT may not use (24 atoms): 10 s on 4 vCPUs (Intel Xeon).", "r²SCAN+U single point, 65 runs: from 13 s (24 atoms, 120 k-points, light settings) to 3.5 min (48 atoms, 200 k-points, spin-polarised) on 16 vCPUs (AMD EPYC), summing to 65 min.", "r²SCAN+U single point, 11 runs (24 atoms, spin-polarised): from 28 s (24 k-points, light settings) to 2.3 min (36 k-points) on 4 vCPUs (AMD EPYC), summing to 11 min.", "r²SCAN+U search for the lowest filling of the orbitals, 3 runs (24 atoms, spin-polarised, light settings): from 83 s (16 k-points) to 19 min (15 k-points) on 4 vCPUs (AMD EPYC), summing to 28 min.", "r²SCAN+U single point, 3 runs (24 atoms, 48 k-points, spin-polarised): 3.1 to 5.4 min each on 16 vCPUs (AMD EPYC), summing to 12 min.", "r²SCAN+U relaxation, 15 runs: from 44 s (24 atoms, 160 k-points, 7 steps) to 15 min (24 atoms, 360 k-points, spin-polarised, 27 steps) on 16 vCPUs (AMD EPYC), summing to 78 min.", "r²SCAN+U single point with band energies, 2 runs (24 atoms, 360 k-points, spin-polarised): 98 s (bands at 26 k-points) and 2.6 min (bands at 283 k-points) on 16 vCPUs (AMD EPYC).", "r²SCAN+U single point with density of states (24 atoms, 75 k-points, 600-point k-mesh for the density of states, spin-polarised): 66 s on 16 vCPUs (AMD EPYC).", "r²SCAN+U+SOC single point with density of states (24 atoms, 75 k-points, 600-point k-mesh for the density of states): 3.5 min on 16 vCPUs (AMD EPYC).", "Together these used 46 vCPU-hours."]}}